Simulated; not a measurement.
{"formula": "CsGdZnTe3", "space_group": "Cmcm", "property": "relaxed structure and ground state", "method": {"name": "rVV10", "program": "VASP 6.6.1", "in_general": "The crystal is relaxed with density functional theory in VASP, a plane-wave PAW code, using rVV10, a nonlocal van der Waals functional, with spin. DFT starts from a learned potential's guess (PET-MAD or PET-OMat) where that lies near the starting structure, and from the starting structure too where the guess goes far. A few collinear magnetic orders are tried wherever a moment survives, and the relaxation keeps the starting symmetry unless such an order lowers it. All this is at 0 K, for perfectly ordered crystals, without zero-point energy, spin–orbit coupling or a Hubbard U. VASP gives the energies, forces and stresses, and our own optimiser moves the atoms and the cell, with the stress corrected for the finite cutoff.", "caveats": ["Spin–orbit coupling, which is left out, may narrow this gap. In our tests on 257 tellurides, pooled over methods from PBE and r²SCAN to hybrids and G₀W₀, it took 0.2 eV off the gap in the median, and up to 0.6."]}, "values": {"volume_Å3_per_atom": 36.8, "density_g_per_cm3": 5.55, "formation_energy_eV_per_atom": -1.104, "band_gap_eV": 0.81, "least_direct_gap_eV": 0.81, "magnetic_order": "antiferromagnetic", "net_spin_moment_μB_per_formula_unit": 0.0, "largest_atomic_spin_moment_μB": 6.89}, "structure": {"cell": {"a": 4.478, "b": 16.645, "c": 11.848}, "sites": [["Cs", "4c", 0, 0.2563, 0.25], ["Gd", "4a", 0, 0, 0], ["Zn", "4c", 0, 0.5426, 0.25], ["Te", "4c", 0, 0.9408, 0.25], ["Te", "8f", 0, 0.3731, 0.5567]], "relaxed_in": "rVV10", "starting_structure": "a measured one from the Crystallography Open Database", "before_relaxation": {"space_group": "Cmcm", "cell": {"a": 4.416, "b": 16.715, "c": 11.699}, "sites": [["Cs", "4c", 0, 0.2562, 0.25], ["Gd", "4a", 0, 0, 0], ["Zn", "4c", 0, 0.54, 0.25], ["Te", "4c", 0, 0.9411, 0.25], ["Te", "8f", 0, 0.3762, 0.5584]]}}, "measured": ["Measured at 153 K: a = 4.416 Å, b = 16.715 Å and c = 11.699 Å (Yao et al., Inorganic Chemistry, 2004; COD 4312032). The relaxed volume is 2.3% larger. In the measured cell, the relaxed fractional coordinates put every atom within 0.06 Å of its measured place."], "notes_on_the_results": {"notes": ["Relaxed CsGdZnTe₃: space group Cmcm, 12 atoms in the primitive cell, 36.80 Å³ per atom, 5.55 g/cm³", "Neighbours: Cs has 8 Te (2 at 3.80, 4 at 3.86 and 2 at 4.12 Å). Gd has 6 Te (2 at 3.12 and 4 at 3.15 Å) [GdTe₆ octahedron]. Zn has 4 Te (2 at 2.69 and 2 at 2.81 Å) [ZnTe₄ tetrahedron, angles 106 to 117°]. Te1 has 2 Zn at 2.81 Å (106° apart), 2 Gd at 3.12 Å and 2 Cs at 3.80 Å. Te2 has 1 Zn at 2.69 Å, 2 Gd at 3.15 Å and 3 Cs (2 at 3.86 and 1 at 4.12 Å). The shortest Gd–Zn distance is 3.78 Å.", "Formation energy: −1.104 eV per atom, from bcc Cs (space group Im-3m), hcp Gd (space group P6_3/mmc, antiferromagnetic in rVV10, unlike the real metal), hcp Zn (space group P6_3/mmc) and trigonal Te (space group P3_121).", "Magnetism: antiferromagnetic, with no net moment. Spins are opposed in all of the Gd–Gd pairs at 4.48 Å and in all at 5.92 Å. The spins form alternating (112) layers, 3.5 Å apart. The pairs that Te bridges at over 140° are Gd–Te–Gd at 5.92 Å (143°), all opposed. The moments within atomic spheres, whose radii are about 0.4 of each atom's shortest bond and so grow with it, are Gd ±6.89 μB.", "This is the lowest state found from nine collinear starts. On the structure relaxed from parallel spins, rougher runs with fewer k-points give the states these energies in meV per Gd, by the share of Gd–Gd pairs that are opposed: this order (all at 4.48 Å, all at 5.93 Å and half at 8.63 Å), −6.8; all at 4.48 Å, half at 5.93 Å and half at 8.63 Å, −5.1; all at 4.48 Å, none at 5.93 Å and half at 8.63 Å, −4.6; none at 4.48 Å, all at 5.93 Å and all at 8.63 Å, −2.6; parallel, 0. With each relaxed and with the full k-points, this state lies 5.5 meV per Gd below parallel spins. The list leaves out further states, from −2.6 up.", "Band gap (rVV10): 0.81 eV, direct. That is in the zone of the magnetic cell, which is twice as large as the crystal's primitive cell and folds its bands. Spin–orbit coupling, which is left out, may narrow this gap. In our tests on 257 tellurides, pooled over methods from PBE and r²SCAN to hybrids and G₀W₀, it took 0.2 eV off the gap in the median, and up to 0.6."]}, "run_times": {"this_calculation": ["VASP, rVV10 single point, 7 runs (12 atoms, spin-polarised): from 3.2 min (24 k-points, light settings) to 17 min (48 k-points, light settings) on 16 vCPUs, summing to 57 min.", "VASP, rVV10 single point, 7 runs (24 atoms, spin-polarised, light settings): from 5.6 min to 15 min (both of those: 12 k-points) on 32 vCPUs, summing to 54 min.", "The learned potential PET-OMat, finite-difference Hessian to precondition DFT's relaxation, 4 runs: from 8 s (12 atoms) to 12 s (24 atoms) on 4 vCPUs, summing to 40 s.", "VASP, rVV10 relaxation, 3 runs (12 atoms, spin-polarised): from 21 min (24 k-points, 6 steps) to 48 min (80 k-points, 5 steps) on 16 vCPUs, summing to 96 min.", "VASP, rVV10 relaxation (24 atoms, 40 k-points, spin-polarised, 9 steps): 2.6 h on 32 vCPUs (Intel Xeon).", "VASP, rVV10 single point with band energies (24 atoms, 40 k-points, bands at 121 k-points, spin-polarised): 1.7 h on 32 vCPUs (AMD EPYC).", "Together these used 207 vCPU-hours."]}}